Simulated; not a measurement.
{"property": "hyperfine couplings of a paramagnetic defect, as ESR and ENDOR would see them", "host": "β-Ga₂O₃", "formula": "Ga2O3", "defect": "Al on a site of Ga next to a vacancy of Ga", "symbol": "Al_Ga–v_Ga", "charge": -1, "spin_S": "1", "lies_on": "site 1 of Ga's 2 kinds (4 O at a mean 1.84 Å in the crystal) and site 1 of Ga's 2 kinds (4 O at a mean 1.84 Å in the crystal)", "method": "Every coupling is calculated by DFT, and not measured, in the plane-wave PAW program VASP 6.6.1 (a patched build), with the tensors as in Szász, Hornos, Marsman and Gali (Phys. Rev. B 88, 075202). Each is under its method's name: the screened hybrid HSE06; DD-PBE0, an unscreened hybrid with a share of 1/ε∞ = 0.265 of exact exchange (with ε∞ from r²SCAN in our DFT code); the meta-GGA r²SCAN; or the GGA PBEsol. With less exact exchange a trapped carrier tends to spread further. The cell has 170 sites, on r²SCAN's lattice from our DFT code, with the Γ point alone, a cutoff of 405 eV and the PAW files Al_GW, Ga_d_GW and O. The starting structure and the spin came from an earlier search over sites, shapes and spins, in r²SCAN and HSE06 in our DFT code. HSE06 relaxed it at that spin, aiming at forces under 0.05 eV/Å. Each method was then made self-consistent at that one structure and spin, from HSE06's orbitals. The contact term includes VASP's perturbative term for the core's polarisation at O, which VASP finds with a GGA's potential in every method. It leaves out the frozen core's polarisation at Al and Ga. No zero-field splitting is given, since this method can't give one for spins on heavier atoms or on separate anions. The calculation is scalar-relativistic, with no spin–orbit coupling, and so has no g shift and no orbital term. It has no vibrations either. Nuclear spins, moments and abundances are from EasySpin's table, after Stone (IAEA INDC(NDS)-0658 and 0650).", "lab_check": "For nuclei other than transition-metal guests' own, the method passed its check against 73 measured couplings of 45 centres: HSE06's median error in a coupling's size was 7%, with 65 within 30%. DD-PBE0's was 7%, r²SCAN's 10% and PBEsol's 19%. HSE06's median error in 16 measured quadrupole couplings' sizes was 8%, and 58 of 71 centres had the point group of their source's model. Signs weren't checked, and many of the measured values were read from abstracts or from others' tables. Another 8 measured centres have no finished calculation.", "known_error": "In tests in HSE06 on a few centres, the largest coupling of the atom with the most spin changed by up to 7% in a cell twice as large (5 centres, in SiC, AlN, Si₃N₄ and HfO₂), by up to 3% with a higher cutoff and finer grids (9 centres), and by under 1% when relaxed further (10). In the first two of those tests, weaker couplings changed by up to 11% and 6%. All of those were at the Γ point. For five more centres in smaller cells of InGaZnO₄, In₂O₃ and ZnO, three of them at a mean-value point, the higher cutoff and finer grids changed none by over 4%. In narrower gaps the spin reaches further, and the errors are larger: for Se⁺ in Si, in PBEsol, 512 sites on a mesh changed the nearest Si's coupling by about 20%, and a weaker one by over a factor of two. Each PAW file was tested on a few small radicals or free ions, against all-electron X2C in PySCF in the same functional, with the coupling's operator by our own code. Each isotope below has VASP's error in a for the worst test with s-like spin, and for the worst with pure p or d spin, whose a comes from polarisation alone, where there was such a test. Those errors are percentages of the all-electron HSE06 value, and a positive one lies on the side away from zero. With p or d spin, much of r²SCAN's and PBEsol's difference from HSE06 in a is this error in the core's treatment, so b and the atoms' spins compare the functionals more fairly. The field gradients weren't tested in that way. Quadrupole couplings of B, Zn, Ga, Ge and In may be somewhat off. Searching 61 defects again, with three times the random moves, found a lower state at 7 of their 183 stable charges (4%).", "definitions": "Couplings are for H = S·A·I, with the state's whole spin S, and include the sign of the isotope's magnetic moment. The isotropic part a is the contact term. The axial part b is half of the dipolar principal value of largest size, so an axial tensor has a + 2b along its axis and a − b across it. At g = 2, 28.0 MHz splits a line by 1 mT. Vzz is the electric field gradient's principal value of largest size, and η is |Vxx − Vyy|/|Vzz|. In the methods other than HSE06, b and Vzz are from the principal values whose axes lie nearest to HSE06's. An atom's spin is the net spin, in electrons, of all the space that is nearer to it than to any other atom, so a vacancy's is shared among its neighbours. The parts by angular momentum are those within its PAW sphere, which misses much of a diffuse orbital and can take in some of a neighbour's. Places are in Å from the defect's middle. They and the axes are in the Cartesian frame of the primitive cell below. A small v is a vacancy.", "notes": ["The quadrupole coupling of Al may be somewhat too small, through its PAW file."], "structure_in_HSE06": {"in_words": "One Al lies between the sites, with 6 O at 1.91 to 1.98 Å. A 4-fold site of Ga is empty, 1.80 Å from the Al. A 4-fold site of Ga is empty, 1.81 Å from the Al. The two empty sites are 3.61 Å apart.", "atoms_as_element_x_y_z_spin": ["Al 0.00 0.00 0.00 0.00", "O -0.33 1.38 1.28 0.01", "O 0.33 -1.38 -1.27 0.01", "O -0.33 -1.38 1.28 0.01", "O 0.33 1.39 -1.27 0.01", "O 1.97 0.00 0.21 0.00", "O -1.97 0.00 -0.21 0.00", "O 1.23 -0.01 3.52 0.93", "O -1.23 0.01 -3.52 0.93"]}, "spin_on_all_atoms_by_element": {"HSE06": {"Al": 0.0, "Ga": -0.03, "O": 2.03}, "DD-PBE0": {"Al": 0.0, "Ga": -0.03, "O": 2.03}, "r²SCAN": {"Al": 0.0, "Ga": -0.04, "O": 2.04}, "PBEsol": {"Al": 0.0, "Ga": -0.03, "O": 2.03}}, "isotopes": {"²⁷Al": {"I": "5/2", "γ/2π_MHz/T": 11.103, "Q_barn": 0.1466, "natural_abundance_percent": 100.0, "tests_on_radicals": {"with s-like spin": {"all_electron_a_in_HSE06_MHz": 640, "VASP's_error_percent": {"HSE06": -1, "r²SCAN": -5, "PBEsol": 0}}, "with pure p spin": {"all_electron_a_in_HSE06_MHz": -118, "VASP's_error_percent": {"HSE06": 4, "r²SCAN": 11, "PBEsol": -4}}, "VASP's_error_in_b_in_HSE06_percent": 0}}, "¹⁷O": {"I": "5/2", "γ/2π_MHz/T": -5.774, "Q_barn": -0.0256, "natural_abundance_percent": 0.038, "tests_on_radicals": {"with s-like spin": {"all_electron_a_in_HSE06_MHz": -275, "VASP's_error_percent": {"HSE06": 3, "r²SCAN": 15, "PBEsol": 6}}, "with pure p spin": {"all_electron_a_in_HSE06_MHz": -58.8, "VASP's_error_percent": {"HSE06": 5, "r²SCAN": 69, "PBEsol": 19}}, "VASP's_error_in_b_in_HSE06_percent": 2}}, "⁶⁹Ga": {"I": "3/2", "γ/2π_MHz/T": 10.248, "Q_barn": 0.171, "natural_abundance_percent": 60.108, "tests_on_radicals": {"with s-like spin": {"all_electron_a_in_HSE06_MHz": 1783, "VASP's_error_percent": {"HSE06": -1, "r²SCAN": -3, "PBEsol": 0}}, "with pure p spin": {"all_electron_a_in_HSE06_MHz": -310, "VASP's_error_percent": {"HSE06": 22, "r²SCAN": 31, "PBEsol": 5}}, "VASP's_error_in_b_in_HSE06_percent": -2}}}, "about_the_shells": "No symmetry was imposed on the runs. The approximate point group has those of the crystal's operations that keep the nearby atoms within 0.07 Å (0.2 Å in a flexible network, if its bonds match), and the main spins and their couplings within 15%, in HSE06 or on a mesh if one was run. Spins and tensors are averaged over it, since the supercell and its k-point often have less symmetry than the defect. Where they split like nuclei by more than that, the group found is too low. A shell is the nuclei of one element that lie about as far from the defect's middle and whose principal values match within about 5% of the largest, by symmetry or by chance. Its values are their mean, and its place, neighbours and axis are those of one of them. Only the defect's own atoms, those with the most spin and the most strongly coupled are given, and none that lies nearly as close to the defect's image in the next cell. The values are for one frozen structure, whose spin can be gathered on fewer atoms than ESR finds. A real centre that hops or tunnels between like distortions shows their average, and one on another of the host's sites may differ.", "approximate_point_group": "C2h", "shells": [{"nucleus": "²⁷Al", "count": 1, "role": "the defect's own", "place_Å": "0.00 0.00 0.00", "from_the_nearest_atom_with_the_most_spin_Å": 3.73, "neighbours": "6 O at 1.91 to 1.98 Å", "spin_on_each_atom": {"HSE06": 0.0, "DD-PBE0": 0.0, "r²SCAN": -0.001, "PBEsol": -0.001}, "isotropic_a_MHz": {"HSE06": -0.61, "DD-PBE0": -0.57, "r²SCAN": -1.46, "PBEsol": -3.48}, "axial_b_MHz": {"HSE06": 0.4, "DD-PBE0": 0.4, "r²SCAN": 0.38, "PBEsol": 0.34}, "principal_values_in_HSE06_MHz": [-1.01, -1.0, 0.18], "axis_of_b_in_HSE06": "0.29 0.00 0.96", "quadrupole_coupling_eQVzz/h_MHz": {"HSE06": 5.96, "DD-PBE0": 5.97, "r²SCAN": 5.64, "PBEsol": 5.62}, "η_in_HSE06": 0.49}, {"nucleus": "¹⁷O", "count": 2, "role": "the one with the most spin in HSE06", "place_Å": "-1.23 0.01 -3.52", "neighbours": "2 Ga at 1.97 Å", "spin_on_each_atom": {"HSE06": 0.93, "DD-PBE0": 0.935, "r²SCAN": 0.883, "PBEsol": 0.748}, "spin_in_its_sphere_in_HSE06": {"s": 0.013, "p": 0.732}, "isotropic_a_MHz": {"HSE06": -23.8, "DD-PBE0": -24.5, "r²SCAN": -51.0, "PBEsol": -13.3}, "core's_part_of_a_in_HSE06_MHz": 57.9, "axial_b_MHz": {"HSE06": -67.6, "DD-PBE0": -67.9, "r²SCAN": -65.0, "PBEsol": -54.0}, "principal_values_in_HSE06_MHz": [-159, 44.4, 43.2], "axis_of_b_in_HSE06": "0.80 0.00 0.60", "quadrupole_coupling_eQVzz/h_MHz": {"HSE06": -14.6, "DD-PBE0": -14.7, "r²SCAN": -13.7, "PBEsol": -10.6}, "η_in_HSE06": 0.31}, {"nucleus": "⁶⁹Ga", "count": 4, "place_Å": "-0.78 -1.55 -4.64", "from_the_nearest_atom_with_the_most_spin_Å": 1.97, "neighbours": "6 O at 1.92 to 2.09 Å", "spin_on_each_atom": {"HSE06": -0.006, "DD-PBE0": -0.006, "r²SCAN": -0.007, "PBEsol": -0.005}, "spin_in_its_sphere_in_HSE06": {"s": -0.005, "p": -0.007, "d": 0.002}, "isotropic_a_MHz": {"HSE06": -43.3, "DD-PBE0": -43.0, "r²SCAN": -46.0, "PBEsol": -46.6}, "axial_b_MHz": {"HSE06": -0.21, "DD-PBE0": -0.23, "r²SCAN": -0.23, "PBEsol": 0.08}, "principal_values_in_HSE06_MHz": [-43.8, -43.3, -42.9], "axis_of_b_in_HSE06": "0.25 0.85 0.47", "quadrupole_coupling_eQVzz/h_MHz": {"HSE06": 11.9, "DD-PBE0": 12.0, "r²SCAN": 11.2, "PBEsol": 10.9}, "η_in_HSE06": 0.16}, {"nucleus": "¹⁷O", "count": 4, "place_Å": "-2.70 -1.50 -5.26", "from_the_nearest_atom_with_the_most_spin_Å": 2.73, "neighbours": "4 Ga at 1.88 to 2.10 Å", "spin_on_each_atom": {"HSE06": 0.025, "DD-PBE0": 0.024, "r²SCAN": 0.031, "PBEsol": 0.042}, "spin_in_its_sphere_in_HSE06": {"s": 0.001, "p": 0.022}, "isotropic_a_MHz": {"HSE06": -2.3, "DD-PBE0": -2.37, "r²SCAN": -2.77, "PBEsol": -1.15}, "core's_part_of_a_in_HSE06_MHz": 1.88, "axial_b_MHz": {"HSE06": -2.42, "DD-PBE0": -2.36, "r²SCAN": -2.98, "PBEsol": -3.62}, "principal_values_in_HSE06_MHz": [-7.13, 0.12, 0.11], "axis_of_b_in_HSE06": "0.50 0.54 0.68", "quadrupole_coupling_eQVzz/h_MHz": {"HSE06": -2.28, "DD-PBE0": -2.28, "r²SCAN": -2.15, "PBEsol": -2.15}, "η_in_HSE06": 0.41}, {"nucleus": "⁶⁹Ga", "count": 2, "place_Å": "0.71 0.01 -7.32", "from_the_nearest_atom_with_the_most_spin_Å": 4.28, "neighbours": "4 O at 1.82 to 1.86 Å", "spin_on_each_atom": {"HSE06": 0.0, "DD-PBE0": 0.0, "r²SCAN": 0.0, "PBEsol": 0.0}, "isotropic_a_MHz": {"HSE06": -1.99, "DD-PBE0": -1.89, "r²SCAN": -2.9, "PBEsol": -3.73}, "axial_b_MHz": {"HSE06": 0.18, "DD-PBE0": 0.18, "r²SCAN": 0.21, "PBEsol": 0.23}, "principal_values_in_HSE06_MHz": [-2.22, -2.13, -1.62], "axis_of_b_in_HSE06": "-0.60 0.00 0.80", "quadrupole_coupling_eQVzz/h_MHz": {"HSE06": 15.8, "DD-PBE0": 15.8, "r²SCAN": 15.3, "PBEsol": 15.0}, "η_in_HSE06": 0.77}, {"nucleus": "⁶⁹Ga", "count": 4, "place_Å": "-4.05 -1.52 -3.96", "from_the_nearest_atom_with_the_most_spin_Å": 3.23, "neighbours": "4 O at 1.82 to 1.88 Å", "spin_on_each_atom": {"HSE06": -0.001, "DD-PBE0": -0.001, "r²SCAN": -0.001, "PBEsol": -0.001}, "isotropic_a_MHz": {"HSE06": -1.57, "DD-PBE0": -1.53, "r²SCAN": -1.82, "PBEsol": -2.35}, "axial_b_MHz": {"HSE06": 0.2, "DD-PBE0": 0.2, "r²SCAN": 0.2, "PBEsol": 0.19}, "principal_values_in_HSE06_MHz": [-1.8, -1.73, -1.16], "axis_of_b_in_HSE06": "0.81 0.53 0.24", "quadrupole_coupling_eQVzz/h_MHz": {"HSE06": 15.3, "DD-PBE0": 15.4, "r²SCAN": 15.0, "PBEsol": 15.0}, "η_in_HSE06": 0.6}, {"nucleus": "⁶⁹Ga", "count": 2, "place_Å": "-2.53 -0.01 -6.73", "from_the_nearest_atom_with_the_most_spin_Å": 3.46, "neighbours": "6 O at 1.92 to 2.11 Å", "spin_on_each_atom": {"HSE06": -0.001, "DD-PBE0": -0.001, "r²SCAN": -0.001, "PBEsol": -0.001}, "isotropic_a_MHz": {"HSE06": -1.08, "DD-PBE0": -1.04, "r²SCAN": -1.79, "PBEsol": -2.83}, "axial_b_MHz": {"HSE06": 0.21, "DD-PBE0": 0.21, "r²SCAN": 0.21, "PBEsol": 0.17}, "principal_values_in_HSE06_MHz": [-1.41, -1.16, -0.66], "axis_of_b_in_HSE06": "0.42 0.00 0.91", "quadrupole_coupling_eQVzz/h_MHz": {"HSE06": 13.1, "DD-PBE0": 13.2, "r²SCAN": 12.7, "PBEsol": 12.7}, "η_in_HSE06": 0.11}], "agreement_between_methods": {"about": "Each is against HSE06. The overlap is 1 − Σ|s − s′|/Σ(|s| + |s′|) over all atoms, and is 1 where their spins are the same. The counts and the mean are over the shells above that have a principal value of 5 MHz or more in HSE06, and the mean is of the changes' sizes, in the principal value whose axis lies nearest to that of HSE06's largest. DD-PBE0 has nearly HSE06's share of exact exchange in this host, so their agreement is little test.", "DD-PBE0": {"overlap_of_the_atoms'_spins": 1.0, "shells_with_the_same_sign_of_a": "3 of 3", "same_strongest_shell": true, "mean_change_in_the_largest_principal_value_percent": 1}, "r²SCAN": {"overlap_of_the_atoms'_spins": 0.95, "shells_with_the_same_sign_of_a": "3 of 3", "same_strongest_shell": true, "mean_change_in_the_largest_principal_value_percent": 14}, "PBEsol": {"overlap_of_the_atoms'_spins": 0.82, "shells_with_the_same_sign_of_a": "3 of 3", "same_strongest_shell": true, "mean_change_in_the_largest_principal_value_percent": 16}}, "host_crystal": {"space_group": "C2/m", "primitive_cell_Å": ["0.0000 3.0398 0.0000", "-1.3888 0.0000 5.6410", "6.1283 -1.5199 0.0022"], "supercell_matrix": [[-2, -2, -1], [-4, 1, 0], [1, -1, -2]], "nearest_image_Å": 12.6}, "run_times": ["a rough start in PBEsol or PBEsol+U, an HSE06 relaxation, and the couplings in HSE06 and then in the three other methods, in VASP (169 atoms): 7,005 s on 32 vCPUs (AMD EPYC)."]}